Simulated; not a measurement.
{"material": "amorphous Sb₂₅Se₄₄S₃₁", "family": "infrared chalcogenide glasses", "design": {"base": "Se", "second": "S", "second_percent": 31, "third": "Sb", "third_percent": 25, "fourth": null, "fourth_percent": 0}, "nominal_atomic_percent": {"S": 31.0, "Sb": 25.0, "Se": 44.0}, "method": "One cell of this glass. A learned potential (a NEP) made a melt of about 100 atoms at 1400 K. The DFT code then cooled it on r²SCAN+rVV10's own forces, from 1200 to 300 K at 14 K/ps under 0.3 GPa, at Γ, with large-core PAW datasets, a cutoff of 300 eV, a smearing of 0.15 eV, steps of 7 fs and a loose convergence of the electrons. It then relaxed the atoms and the volume at 0 K, with its usual datasets. One cell's values scatter about the glass's. The load was chosen to bring six trial glasses near their measured densities when a learned potential cooled them. So fast a quench leaves more disorder than a real glass has, and the composition may really crystallise or unmix. The DFT code calculated the cells in r²SCAN+rVV10 at Γ, without spin. A cell counts as relaxed if no force is over 0.15 eV/Å. A learned potential proposes how the ions follow a strain or a field, and directions in which it slides are pinned. That can leave one cell's modulus a fifth too high. The moduli are Voigt's averages, an upper bound. Neighbours are counted within 0.4 Å of the sum of their covalent radii but not across four-membered rings, and their means are over the atoms. The mean bond length averages each kind of bond's median. The formation energy is from the elements' crystals, in the same build and at the same cutoff but on their own k-meshes, with no correction. The electrons' responses are plain r²SCAN's. ε∞ and the Born charges are by perturbation theory, on a shifted 2×2×2 mesh. The spectrum is the DFT code's, of independent electrons on a 2×2×2 mesh, with the empty bands raised by HSE06's shift. Tauc's line is fitted where α is 100,000 to 400,000 per cm. The index is at 1550 nm, from that spectrum alone. The index leaves out the defects' absorption, below the Tauc gap or under 0.25 eV in r²SCAN. From that cut up to the foot of the range of Tauc's fit, or to 0.2 eV above the cut if that is higher, ε₂ is capped by a curve of Tauc's form, (1 − cut/E)², which is scaled to meet the spectrum there, so that ε₂ falls to zero with no step. That shape is a choice. The cut, and the share of ε₂ that the cap keeps, are the whole glass's. A nearly gapless cell's index can be a fifth from the others'. In plain r²SCAN this cell's gap is 1.47 eV at Γ, but 1.37 eV on the spectrum's mesh, so a gap at Γ overstates its band gap.", "check_against_measurements": "None of these values has been checked against measurements.", "atoms_in_the_cell": {"S": 32, "Sb": 26, "Se": 45}, "density_g_per_cm3": 4.269, "youngs_modulus_gpa": null, "mean_coordination": 2.33, "mean_bond_length_angstrom": 2.464, "formation_energy_ev_per_atom": -0.093, "static_dielectric_constant": 15.575, "refractive_index": 2.782, "tauc_gap_ev": null, "bulk_modulus_gpa": null, "shear_modulus_gpa": null, "electronic_dielectric_constant": 7.985, "hse06_gap_between_levels_at_gamma_ev": 1.989, "failures": [], "structure_relaxed_by_dft": {"cubic_cell_side_angstrom": 14.443, "positions_angstrom": {"S": [[0.485, 9.269, 11.166], [8.342, 3.147, 6.506], [9.726, 13.283, 6.247], [4.292, 12.608, 7.279], [2.199, 10.21, 1.249], [1.697, 4.124, 9.474], [1.453, 6.5, 1.656], [10.458, 6.473, 4.322], [5.471, 1.129, 4.915], [4.999, 13.352, 2.302], [7.677, 12.214, 8.912], [8.414, 8.446, 10.028], [0.496, 6.656, 5.453], [1.095, 10.291, 2.968], [0.641, 12.308, 3.034], [2.525, 9.679, 8.26], [12.019, 1.313, 12.43], [10.417, 2.748, 2.797], [12.461, 1.36, 5.062], [6.254, 5.545, 14.083], [4.041, 0.556, 13.446], [13.704, 0.696, 9.171], [9.862, 12.357, 13.69], [0.038, 3.995, 10.695], [4.213, 1.88, 8.045], [3.075, 5.844, 0.558], [13.698, 3.792, 7.206], [12.466, 7.984, 1.68], [10.982, 5.933, 10.481], [9.462, 6.364, 0.669], [5.738, 9.515, 7.498], [13.876, 7.608, 10.586]], "Sb": [[3.706, 1.43, 10.477], [0.454, 10.948, 9.331], [2.782, 7.456, 5.154], [8.034, 4.36, 0.726], [4.976, 3.441, 5.647], [1.821, 1.882, 7.166], [12.684, 2.915, 9.305], [6.215, 14.027, 7.909], [7.886, 10.634, 7.06], [4.373, 11.287, 9.318], [5.434, 1.441, 2.473], [5.534, 7.8, 0.865], [3.068, 13.385, 0.638], [10.631, 12.429, 11.323], [10.229, 13.666, 3.863], [8.742, 6.142, 11.542], [9.221, 5.193, 7.62], [6.382, 11.647, 0.706], [1.895, 6.636, 9.093], [13.263, 7.672, 13.807], [11.417, 5.81, 2.054], [13.559, 12.487, 1.031], [14.162, 0.336, 11.634], [11.391, 8.336, 10.293], [6.453, 7.482, 8.816], [7.477, 1.908, 11.63]], "Se": [[11.116, 8.874, 12.811], [8.888, 1.781, 8.156], [14.377, 7.306, 7.496], [13.683, 1.225, 3.263], [0.003, 4.086, 14.133], [3.574, 8.64, 12.667], [3.735, 6.328, 7.286], [2.752, 6.395, 12.88], [10.55, 0.559, 10.977], [8.766, 1.331, 3.466], [11.935, 1.731, 1.584], [5.793, 8.668, 11.856], [0.046, 0.27, 0.282], [6.705, 12.063, 5.203], [8.412, 11.8, 3.561], [5.348, 10.085, 2.483], [12.153, 3.5, 5.655], [13.059, 12.626, 6.251], [11.502, 9.325, 6.098], [5.169, 3.241, 11.661], [13.209, 12.33, 11.691], [9.417, 14.378, 0.011], [7.589, 4.738, 9.621], [7.482, 6.768, 6.562], [4.436, 11.797, 13.422], [2.394, 9.886, 6.051], [2.429, 3.362, 5.133], [5.108, 4.456, 3.183], [0.896, 12.804, 6.729], [2.144, 12.391, 10.543], [12.863, 10.781, 4.779], [2.867, 1.823, 2.059], [7.297, 5.313, 3.427], [7.212, 9.173, 13.724], [9.965, 8.622, 4.478], [9.174, 3.574, 12.733], [1.804, 0.054, 5.324], [0.622, 10.725, 14.157], [7.193, 0.426, 13.836], [0.346, 4.56, 1.943], [5.508, 13.983, 10.479], [12.411, 5.148, 13.573], [10.664, 0.362, 7.505], [6.749, 7.726, 3.12], [3.562, 2.585, 14.352]]}}, "notes_on_the_results": {"why_null": "Values of tauc_gap_ev that aren't known to be sound are left out. Values of youngs_modulus_gpa, bulk_modulus_gpa and shear_modulus_gpa that aren't known to be sound are left out."}, "run_times": ["melt and quench on a learned NEP in LAMMPS, and an anneal on PET-MAD-S 1.6, of which only 4 hot melts are used here, 6 runs (97 to 103 atoms): 915 to 1,044 s each on 4 vCPUs (AMD EPYC, Intel Xeon).", "r²SCAN+rVV10 dynamics in the DFT code, for one of a quench's four stages, 16 runs (97 to 103 atoms): 238 to 425 s each on one H100.", "r²SCAN+rVV10 relaxation, 4 runs (97 to 103 atoms): 343 to 368 s each on 8 vCPUs (Intel Xeon).", "r²SCAN optical spectrum and HSE06 levels in the DFT code, 4 runs (97 to 103 atoms): 138 to 670 s each on 16 vCPUs (AMD EPYC, Intel Xeon).", "r²SCAN+rVV10 elastic constants in the DFT code, with the ions' moves proposed by the learned potential PET-MAD-S 1.6, 4 runs (97 to 103 atoms): 244 to 419 s each on 16 vCPUs (AMD EPYC, Intel Xeon).", "r²SCAN response to a field in the DFT code, 4 runs (97 to 103 atoms): 18 to 25 s each on one H100.", "r²SCAN+rVV10 force constants in the DFT code, along moves proposed by the learned potential PET-MAD-S 1.6, 4 runs (97 to 103 atoms): 181 to 238 s each on 16 vCPUs (AMD EPYC)."]}